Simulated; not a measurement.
{"formula": "NbPt8Zn2", "space_group": "C2/m", "property": "plasma frequency and Fermi velocity", "method": {"name": "r²SCAN", "program": "The DFT code and BoltzTraP2 26.3.1", "known_error": "In our tests on 28 metals, its plasma frequencies missed the measured ones by 13% in the median and were mostly too high, most of all in the magnets Fe and FeSn, at 1.7 and 2.6 times the measured."}, "notes": ["BoltzTraP2 interpolated the bands from 7352 irreducible k-points. The sums over the Fermi surface are at 300 K, without spin–orbit coupling. The plasma frequency is Drude's, unscreened. All electrons are taken to have one mean free path λ, which isn't calculated. Correlations that make electrons heavier are left out."], "structure": {"cell": {"a": 14.071, "b": 3.967, "c": 6.245, "beta": 107.29}, "sites": [["Nb", "2a", 0, 0, 0], ["Pt", "4i", 0.0979, 0, 0.453], ["Pt", "4i", 0.1822, 0, 0.9255], ["Pt", "4i", 0.3619, 0, 0.8137], ["Pt", "4i", 0.4541, 0, 0.2748], ["Zn", "4i", 0.2778, 0, 0.3623]], "relaxed_in": "r²SCAN", "starting_structure": "a calculated one from the Alexandria database"}, "values": {"plasma_frequency_eV": 3.06, "rms_fermi_velocity_1e5_m_per_s": 2.77, "resistivity_times_mean_free_path_1e-16_ohm_m2": 16.5, "lowest_plasma_frequency_eV": 2.71, "highest_plasma_frequency_eV": 3.32, "resistivity_times_mean_free_path_along_best_axis_1e-16_ohm_m2": 14.2, "resistivity_times_mean_free_path_along_worst_axis_1e-16_ohm_m2": 21.4}, "ground_state": {"method": "r²SCAN", "program": "dft", "energy_above_hull_meV_per_atom": 84, "magnetic_order": "none"}, "notes_on_the_results": {"notes": ["The plasma frequency is 3.32 eV at 11° from c, 3.10 along b and 2.71 at 11° from the normal to the bc plane, with a root mean square of 3.06. On their own k-mesh, these sums have 0.70 states per eV and atom at the Fermi level.", "The resistivity times λ is 14.2 × 10⁻¹⁶ Ω m² at 13° from c, 15.4 along b and 21.4 at 13° from the normal to the bc plane, with a harmonic mean of 16.5."]}, "run_times": {"this_property": ["r²SCAN single point with band energies, 17 runs (11 atoms, 315 k-points): from 6 s (bands at 128 k-points) to 66 s (bands at 1,050 k-points) on 16 vCPUs, summing to 10 min.", "BoltzTraP2, band interpolation and Boltzmann transport, 4 runs (11 atoms, 7 bands): from 3 s (128 irreducible k-points) to 38 s (2,740 irreducible k-points) on 4 vCPUs (AMD EPYC), summing to 51 s.", "BoltzTraP2, band interpolation and Boltzmann transport (11 atoms, 7 bands, 7,352 irreducible k-points): 2.3 min on 32 vCPUs (AMD EPYC).", "Together these used 4.0 vCPU-hours."]}}